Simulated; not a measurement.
{"formula": "TiPd3Au4", "space_group": "Immm", "property": "optical response and colour of a metal", "method": {"name": "r²SCAN", "program": "dft", "known_error": "In our tests on 21 metals, its reflectance near 633 nm missed the measured one by 4 percentage points in the median, but by 19 to 28 in copper, TiN and AuAl₂, and in an earlier test by 38 in VN."}, "notes": ["The spectrum is that of independent particles, without local fields or spin–orbit coupling. The free electrons' damping isn't calculated, but taken as 0.1 eV. The transitions between bands are smeared by 0.1 eV, and their lifetimes, which would smooth peaks and dips, are left out.", "A reflectance is a flat surface's at normal incidence, and the colour is that of its mirror reflection in daylight. They and ε are means over polarisations. The film is free-standing and has that mean ε, and the sunlight is AM1.5G. The sphere is far smaller than the wavelength, and a value for a range is a mean over photon energy.", "r²SCAN puts the filled d bands of Au too high, so any transitions from them begin too low, in a true metal by some tenths of an eV.", "The lowest plasmon is taken as the first energy at which ε₁ rises through zero with an ε₂ under 2, or under 5 if that zero is sharp. The strongest peak of energy loss can lie far higher. Over 8 eV ε₁ often grazes zero, so the plasmon can be many eV wide, and another zero could have counted. Its energy hasn't been tested against measurement."], "structure": {"cell": {"a": 3.888, "b": 4.054, "c": 16.431}, "sites": [["Ti", "2a", 0, 0, 0], ["Pd", "2c", 0.5, 0.5, 0], ["Pd", "4j", 0.5, 0, 0.1157], ["Au", "4i", 0, 0, 0.2541], ["Au", "4j", 0.5, 0, 0.3812]], "relaxed_in": "r²SCAN", "starting_structure": "a guess, made by putting other elements into another crystal's structure, and relaxing or resizing it with learned potentials"}, "values": {"unscreened_plasma_energy_of_free_electrons_eV": 4.16, "least_unscreened_plasma_energy_over_polarisations_eV": 2.98, "polarisation_of_plasmon_and_onset": "along b", "lowest_plasmon_eV": 23.01, "interband_onset_eV": null, "reflectance_percent": {"450 nm": 63, "550 nm": 69, "633 nm": 68, "650 nm": 68}, "permittivity_at_633_nm": {"ε1": -11, "ε2": 38}, "interband_ε2": {"0.5 eV": 46, "0.75 eV": 31, "1 eV": 29, "1.25 eV": 38, "1.5 eV": 57, "2 eV": 36, "3 eV": 14, "5 eV": 5.4}, "plasmonic_quality_−ε1/ε2_at_633_nm": 0.28, "colour_CIELAB": {"L*": 86, "a*": -1, "b*": 4, "C*": 5}, "sunlight_absorbed_by_an_opaque_piece_percent": 35, "daylight_through_a_10_nm_film_percent": 14, "width_of_hyperbolic_range_eV": 0.0, "absorption_of_a_small_sphere_in_water_um2_per_um3": {"400 to 700 nm": 12, "700 to 1350 nm": 2.7}, "mean_interband_ε2_from_800_to_2500_nm": 38}, "ground_state": {"method": "r²SCAN", "program": "dft", "energy_above_hull_meV_per_atom": 0, "magnetic_order": "none"}, "notes_on_the_results": {"notes": ["The free electrons' plasma energy is 4.16 eV (4.6 along a, 4.7 along b and 3.0 along c). The plasmon is given for light polarised along b, where the crystal conducts best. That polarisation's ε₁ first rises through zero at 0.88 eV, but with an ε₂ of 32 that is too damped to count as a plasmon. The lowest zero that is sharp, or has little loss, is the plasmon at 23.01 eV.", "Up to 8 eV, the mean ε₂ of the transitions between bands has a local peak of 57 at 1.5 eV. For light polarised along b, the ε₂ of the transitions between bands is already over 1 at 0.3 eV, the lowest energy that is looked at, so no onset is given. A clear window, in which it stays under 1 just above the plasmon, is looked for only where the plasmon lies under 5 eV.", "At 633 nm, depending on the polarisation, it reflects 68% along a, 65% along b and 72% along c, a contrast of 6 points by the unrounded values.", "The absorption of a small sphere of it in water has no strong, clear peak between 0.5 and 5 eV, but rises to 91 μm² per μm³ by 5 eV. The sphere's plasmon needs ε₁ near −3.5 and a small ε₂.", "From 1.46 eV to 1.72 eV, ε₁ is negative for one polarisation and positive for another, and that is the widest of several such stretches. But to count as hyperbolic it has to be larger in size than ε₂ in both, and no such range is 0.05 eV wide. Within that stretch it comes nearest at 1.55 eV, where ε is 8.3 + 52i along a, −12 + 50i along b and 16 + 67i along c."]}, "run_times": {"this_property": ["r²SCAN single point with independent-particle optics (8 atoms, 512 k-points, 132 bands, k·p interpolation between the k-points): 92 s on 4 vCPUs (AMD EPYC)."]}}